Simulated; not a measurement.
{"material": "amorphous In₇₃Ga₂₇ oxide", "family": "amorphous oxide semiconductors", "design": {"base": "In", "second": "Ga", "second_percent": 27, "third": null, "third_percent": 0, "fourth": null, "fourth_percent": 0}, "nominal_atomic_percent": {"Ga": 10.8, "In": 29.2, "O": 60.0}, "method": "The learned potential PET-MAD-S 1.6 cooled 6 melts of about 100 atoms (starting temperature 3300 to 3700 K) at 76 to 250 K/ps, with its pressure corrected to DFT's, to 45% of their starting temperature, and then to 300 K in a few ps. r²SCAN+rVV10 then relaxed each glass's atoms and volume at 0 K. Springs kept the hot anions from pairing. So fast a quench leaves more disorder than a real glass has, and the composition may really crystallise or unmix. VASP then calculated the cells in r²SCAN+rVV10 at one k-point, without spin. A cell counts as relaxed if no force is over 0.15 eV/Å. A learned potential proposes how the ions follow a strain or a field, and directions in which it slides are pinned. That can leave one cell's modulus a fifth too high. The moduli are Voigt's averages, an upper bound. Neighbours are counted within 1.32 times the cation's usual distance to its three nearest anions, and their means are over the cations. The mean bond length averages each kind of bond's median. The formation energy is from the elements' crystals and molecules, whose runs had their own cutoff and k-meshes, with no correction. The electrons' responses are plain r²SCAN's. ε∞ is from our DFT code, by perturbation theory on a 3×3×3 mesh, with the cells as VASP had relaxed them. The ions' part of κ is VASP's, with Born charges from a finite field at one k-point. The spectrum is VASP's, of independent electrons on a 3×3×3 mesh, with the empty bands raised by HSE06's shift. Tauc's line is fitted where α is 30,000 to 200,000 per cm, and no gap is given where it ends well below the cells' lowest transitions. The index is at 633 nm, from our DFT code's ε∞, with that spectrum's dispersion.", "check_against_measurements": {"summary": "Against measurements on dense films and bulk glasses of oxides and oxynitrides, this method's mean error, and its root-mean-square error in a change, were: density 1% low and 5% (45 cases); Young's modulus 18% low and 21% (29 cases); index 1% high and 3% (34 cases); dielectric constant κ 3% low and 37% (76 cases); Tauc gap 13% low and 23% (31 cases, and 1 with no value). Over amorphous materials of all sorts, they were 1% high and 2% for 50 bond lengths, and 1% high and 13% for 53 coordination numbers. No formation energy or thermal conductivity was compared. Those cases had ε∞ from VASP's finite field at one k-point, so the index and κ with our DFT code's ε∞ haven't been compared with measurements.", "properties": {"density": {"bar": "met", "least_change_taken_as_resolved": "12%"}, "Young's modulus": {"bar": "missed, with an error in a change of 21% (23% among films), against a bar of 11% and 64% for predicting no change", "least_change_taken_as_resolved": "26%"}, "refractive index": {"bar": "missed, with an error in a change of 4.1% among films, against a bar of 3.5% and 19% for predicting no change", "least_change_taken_as_resolved": "7%"}, "dielectric constant κ": {"bar": "missed, with an error in a change of 37% (45% among films), against a bar of 15% and 90% for predicting no change", "least_change_taken_as_resolved": "57%"}, "mean bond length": {"bar": "missed, with an error in a change of 2.7% among films, against a bar of 2% and 22% for predicting no change", "least_change_taken_as_resolved": "4%"}, "mean coordination number": {"bar": "missed, with an error in a change of 13% (15% among films), against a bar of 10% and 69% for predicting no change", "least_change_taken_as_resolved": "17%"}}}, "density_g_per_cm3": {"mean": 6.431, "standard_error": 0.056, "cells": 6}, "youngs_modulus_gpa": {"mean": 102.236, "standard_error": 1.12, "cells": 6}, "refractive_index": {"mean": 2.13, "standard_error": 0.01, "cells": 4}, "static_dielectric_constant": {"mean": 14.701, "standard_error": 0.979, "cells": 4}, "mean_coordination": {"mean": 5.275, "standard_error": 0.046, "cells": 6}, "mean_bond_length_angstrom": {"mean": 2.089, "standard_error": 0.003, "cells": 6}, "formation_energy_ev_per_atom": {"mean": -1.827, "standard_error": 0.002, "cells": 6}, "reuss_lower_bound_on_youngs_modulus_gpa": 91.997, "neighbours": {"Ga": {"O": {"number": 4.508, "median_distance_angstrom": 1.889}}, "In": {"O": {"number": 5.56, "median_distance_angstrom": 2.149}}, "O": {"Ga": {"number": 0.814, "median_distance_angstrom": 1.889}, "In": {"number": 2.703, "median_distance_angstrom": 2.149}}}, "notes_on_the_results": {"remarks": ["3 of the 6 melts showed Bragg peaks at first, and ended amorphous only when cooled again, faster.", "HSE06's highest filled and lowest empty levels at Γ, which may be a defect's, lie 2.22, 2.29, 2.42, 2.31 eV apart in the cells. It puts the six levels on each side of the gap 1.10 eV further apart, on average, than r²SCAN does.", "No Tauc gap is given, since the fitted line ends below the cells' lowest transitions.", "The cells' own indices are 2.121, 2.105, 2.141, 2.151, and those cells' mean density is 6.403 g/cm³."]}, "run_times": ["r²SCAN response to a field in our DFT code, 4 runs (100 atoms): 27 to 31 s each on one H100."]}